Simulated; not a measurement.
{"title": "The resistivity that dilute Ti adds to Cu", "method": "Plane-wave PAW DFT in our DFT code, at 570 eV with a Fermi–Dirac smearing of 0.1 eV. In a small cell of 64 sites, r²SCAN relaxed each defect from one or more shaken starts with no symmetry, and the lowest end was searched for lower electronic and magnetic states in each functional but LAK, which is run without spin, and only where r²SCAN finds no moment. A moment that gains under 0.01 eV is dropped. That form, and up to two within 0.2 eV of it, were then relaxed with their symmetry held in a large cell of 216 sites at the crystal's own lattice, which chose between them. The resistivity is that of a lone defect in the infinite metal, to all orders in the large cell's self-consistent potential (on 4×4×4 k-points), and is averaged over its equivalent sites and orientations. One at.% is one defect for each 100 of the crystal's atoms. PBEsol, RPBE and LAK take the same structure, scaled to their own volume of the crystal. It's the cold, dilute limit, with no phonons, clusters or Kondo effect, and with no spin–orbit coupling unless that is named.", "our tests": "In our r²SCAN tests on about ten symmetric defects in six good metals, a denser mesh or a smearing of 0.04 eV changed the resistivity by at most 2%, and a cell of half the size by at most 4% (or 5% for one very weak scatterer). On 28 impurities' places, about twice as many fresh starts of the same kinds found nothing lower by more than about 0.01 eV, but other kinds of start often did. The functionals' spread is no bound on the error. Where H, B, C, N, O, F, P, S, Cl or Ar stands for a host atom, it was also searched from farther off that site. That found a lower form or pair at about one site in five, as their records say. Other guests had that search only in a few roomy hosts. About 600 of the searched sites also had a wider search in VASP, which led to a still lower form or pair at about 4% of them, so some of the rest probably have one too.", "lab check": "This method passed its lab check on elemental metals. The main method differed from the measured residual resistivities of 67 solutes and vacancies, in 12 elemental metals, by 30% on average, where our limit for passing is 35%. The 6 vacancies were off by a factor of 1.6 on average (5 too high), and the 12 solutes in cobalt by a factor of 1.6 on average (11 too low). The worst was a magnetic solute, too low by a factor of 4.9 in r²SCAN, but within a quarter in three other functionals. The main method differed from 6 less certain values, among them Ru's only two, by a factor of 2.3 on average. We found no measurement for Rh, Ir or a compound.", "host": {"formula": "Cu", "structure": "fcc", "space group": "Fm-3m (225)", "a, b and c in r²SCAN, Å": [3.576, 3.576, 3.576]}, "defects": [{"defect": "Ti on the Cu site", "the added resistivity in the dilute limit, in µΩ·cm per at.%, as a mean over directions": {"r²SCAN": 11.7, "PBEsol": 11.8, "RPBE": 11.6, "LAK": 11.4}, "the methods' range, as % of their mean": 3, "that resistivity from the small cell, in r²SCAN": {"relaxed": 12.3, "with the host's atoms left on their sites": 12.2}, "the relaxed defect, in r²SCAN": {"nearest atoms' distances from it, Å (and those of their sites in the perfect crystal)": ["12 Cu at 2.57 (2.53)"], "largest move of a host atom, Å": 0.04, "swelling of the crystal at a fixed number of sites, Å³, from the stress": 5.3, "Bader charge, e": 1.39}, "search": {"starts": 1}}], "series": ["The resistivity of Ti in place of an atom in conductors for wiring", "The resistivity of foreign atoms on the Cu site of Cu"], "structures, in r²SCAN": {"crystal": {"primitive vectors, Å": [[0.0, 1.7879, 1.7879], [1.7879, 0.0, 1.7879], [1.7879, 1.7879, 0.0]], "atoms, Å": ["Cu 0 0 0"], "supercell, in primitive vectors": [[6, 0, 0], [0, 6, 0], [0, 0, 6]]}, "Ti on the Cu site": {"place in the crystal, Å": [0.0, 0.0, 0.0], "nearest atoms, from there": ["Ti 0 0 0", "Cu 1.818 1.818 0", "Cu -1.818 -1.818 0", "Cu 1.818 0 1.818", "Cu 0 -1.818 1.818", "Cu -1.818 0 -1.818", "Cu 0 1.818 -1.818", "Cu 0 1.818 1.818", "Cu -1.818 0 1.818", "Cu -1.818 1.818 0", "Cu 0 -1.818 -1.818", "Cu 1.818 0 -1.818", "Cu 1.818 -1.818 0", "Cu 0 0 3.568", "Cu 0 3.568 0", "Cu -3.568 0 0", "Cu 3.568 0 0", "Cu 0 -3.568 0", "Cu 0 0 -3.568"]}}, "run_times": ["r²SCAN relaxation of the perfect crystal in our DFT code (1 atoms): 4 s on 8 vCPUs (AMD EPYC).", "r²SCAN relaxations from several starts, without symmetry, in our DFT code (64 atoms): 493 s on 16 vCPUs (AMD EPYC).", "r²SCAN search for lower electronic states in our DFT code (64 atoms): 270 s on 16 vCPUs (AMD EPYC).", "PBEsol stresses of the perfect crystal, for its volume, in our DFT code (1 atoms): 5 s on 8 vCPUs (AMD EPYC).", "PBEsol search for lower electronic states in our DFT code (64 atoms): 106 s on 16 vCPUs (AMD EPYC).", "RPBE stresses of the perfect crystal, for its volume, in our DFT code (1 atoms): 6 s on 8 vCPUs (AMD EPYC).", "RPBE search for lower electronic states in our DFT code (64 atoms): 130 s on 16 vCPUs (AMD EPYC).", "r²SCAN relaxation in our DFT code (216 atoms): 76 s on 16 vCPUs (AMD EPYC).", "r²SCAN residual resistivity in our DFT code, 3 runs (64 to 216 atoms): 29 to 255 s each on 16 vCPUs (AMD EPYC).", "PBEsol residual resistivity in our DFT code (216 atoms): 313 s on 16 vCPUs (AMD EPYC).", "RPBE residual resistivity in our DFT code (216 atoms): 241 s on 16 vCPUs (AMD EPYC).", "LAK stresses of the perfect crystal, for its volume, in our DFT code (1 atoms): 6 s on 8 vCPUs (AMD EPYC).", "LAK residual resistivity in our DFT code (216 atoms): 376 s on 16 vCPUs (AMD EPYC).", "r²SCAN single point on the perfect supercell in our DFT code, 2 runs (64 to 216 atoms): 12 to 35 s each on 16 vCPUs (AMD EPYC).", "PBEsol single point on the perfect supercell in our DFT code (216 atoms): 30 s on 16 vCPUs (AMD EPYC).", "RPBE single point on the perfect supercell in our DFT code (216 atoms): 32 s on 16 vCPUs (AMD EPYC).", "r²SCAN stresses of the perfect crystal, for its volume, in our DFT code (1 atoms): 7 s on 8 vCPUs (AMD EPYC)."]}